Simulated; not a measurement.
{"formula": "SrCrO4", "space_group": "P2_1/c", "property": "the gap in a hybrid made for molecules, with unscreened exchange at long range", "method": {"name": "a long-range corrected hybrid, starting from the crystal as relaxed in r²SCAN", "program": "dft", "settings": {"hybrid": "CAM-B3LYP"}, "run_in": "CAM-B3LYP", "as_run": ["The DFT code calculated the crystal as relaxed in r²SCAN, with no atom moved, in CAM-B3LYP, which has 19% exact exchange at short range and 65% at long range, with parameters fitted to molecules."], "in_general": "CAM-B3LYP (Yanai et al., 2004) and LC-ωPBE (Vydrov and Scuseria, 2006) lack a crystal's screening. Spin–orbit coupling and zero-point motion are left out. Allowing for those, in our tests CAM-B3LYP's gaps were 1 to 3 eV too wide in semiconductors and main-group oxides, and LC-ωPBE's 4 to 5, reaching 5 and 7 with partly filled d shells. CAM-B3LYP was within about 1 eV in alkali halides and alkaline-earth fluorides. The DFT code gives the levels and the moments. Our own scripts find the band edges, taking levels between the k-mesh's points from a like hybrid of shorter range."}, "notes": ["The DFT code calculated the crystal as relaxed in r²SCAN, with no atom moved, in CAM-B3LYP, which has 19% exact exchange at short range and 65% at long range, with parameters fitted to molecules."], "values": {"band_gap_by_CAM-B3LYP_in_eV": 7.46}, "structure": {"cell": {"a": 6.734, "b": 7.392, "c": 8.595, "beta": 126.57}, "sites": [["Sr", "4e", 0.1709, 0.1578, 0.2731], ["Cr", "4e", 0.3119, 0.6652, 0.1971], ["O", "4e", 0.1199, 0.6618, 0.6197], ["O", "4e", 0.2003, 0.5046, 0.2568], ["O", "4e", 0.33, 0.6019, 0.0238], ["O", "4e", 0.4071, 0.2202, 0.1217]], "relaxed_in": "r²SCAN", "starting_structure": "a measured one from the Crystallography Open Database"}, "notes_on_the_results": {"notes": ["Band gap (CAM-B3LYP): 7.46 eV, indirect, from the zone-boundary point k = (0.5, 0, 0) to a point near k = (0.25, 0.19, 0.17). At their nearest, the two edges' k-points lie 0.28 Å⁻¹ apart. The least direct gap is 7.50 eV, at a point near k = (0.5, 0.09, 0). r²SCAN's own gap is 3.12 eV, from the zone-boundary point k = (0.5, 0, 0) to a point near k = (0.1, 0.17, 0.13), and its least direct gap is 3.15 eV. Here k is in the reciprocal axes of the conventional cell."]}, "run_times": {"this_calculation": ["CAM-B3LYP single point (24 atoms, 20 k-points): 93 s on 16 vCPUs (AMD EPYC).", "The DFT code, double-range-separated hybrid single point with band energies (24 atoms, 20 k-points, bands at 10 k-points): 2.4 min on 16 vCPUs (AMD EPYC).", "Together these used 63 vCPU-minutes."]}}